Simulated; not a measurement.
{"formula": "Zn2HfO4", "space_group": "C2/m", "property": "phonon spectrum", "method": {"name": "harmonic phonons by finite displacements in r²SCAN", "program": "The DFT code for the forces and phonopy 4.13 for the interpolation, with our own scripts for the force constants and sums", "known_error": "In our tests of r²SCAN on insulators without moments, the highest optical frequency at Γ, without any longitudinal shift, was typically 1.3% from the measured one (91 crystals) and the entropy at 298 K 1.2% (62), with nine in ten within about 6 and 4%, but one soft polar mode was 30% too low."}, "notes": ["The force constants are from frozen waves at 14 distinct wavevectors, on a superlattice that is at least 12 Å across.", "The LO–TO splitting is from Born charges and ε∞ found by perturbation theory with r²SCAN.", "The sums over the modes are given whether or not the crystal survives to each temperature, and leave out anharmonicity and thermal expansion.", "An instability between the calculated wavevectors could be missed, as could a weak one to a uniform strain.", "The Debye temperature is that of a Debye spectrum with the same mean frequency, and can lie far from the usual one, which rests on the sound waves.", "The dispersion's lines are in the reciprocal axes of the conventional cell, and run from Γ up to the wave that doubles the primitive cell. A point with * is interpolated, which is least sure for the lowest branches, and can make a real mode imaginary. At ζ = 0 the longitudinal modes have their shift for that direction.", "Wavevectors q are in the reciprocal axes of the conventional cell.", "The values leave out spin–orbit coupling.", "The remaining notes are on the crystal's structure and ground state.", "The gap in r²SCAN is typically 20 to 30% too narrow, by our tests."], "values": {"has_imaginary_modes": false, "highest_frequency_cm-1": 760, "optical_frequencies_at_gamma_cm-1": [84, 95, 143, 153, 206, 236, 255, 279, 296, 371, 393, 440, 440, 448, 484, 590, 616, 737], "frequencies_at_zone_boundary_cm-1": {"q = (1, 0, 1/2)": [51, 57, 80, 85, 102, 144, 160, 199, 232, 276, 305, 317, 365, 400, 428, 442, 465, 483, 620, 663, 760], "q = (1, 0, 0)": [53, 56, 87, 116, 120, 135, 141, 164, 268, 283, 296, 303, 365, 428, 448, 452, 480, 549, 564, 676, 742], "q = (0, 0, 1/2)": [66, 84, 90, 104, 139, 140, 154, 194, 240, 250, 318, 318, 354, 413, 430, 454, 471, 562, 602, 676, 744], "q = (1/2, 1/2, 1/2)": [73, 87, 98, 122, 153, 160, 212, 244, 244, 272, 288, 310, 366, 426, 457, 468, 542, 554, 620, 653, 656], "q = (1/2, 1/2, 0)": [80, 99, 103, 121, 167, 178, 222, 248, 252, 267, 276, 329, 361, 401, 463, 485, 558, 572, 612, 647, 655]}, "dispersion_cm-1": {"(ζ, 0, 0)": {"ζ = 0": [0, 0, 0, 84, 95, 143, 177, 206, 236, 279, 297, 319, 393, 419, 440, 440, 484, 494, 616, 679, 737], "ζ = 1/4*": [20, 21, 31, 88, 94, 142, 176, 199, 239, 281, 297, 317, 386, 425, 436, 445, 483, 499, 612, 679, 738], "ζ = 1/2": [38, 38, 63, 92, 100, 142, 172, 182, 246, 286, 300, 310, 375, 432, 437, 448, 482, 512, 599, 677, 740], "ζ = 3/4*": [49, 51, 89, 94, 112, 141, 156, 168, 258, 287, 300, 302, 368, 429, 445, 451, 481, 532, 581, 676, 742], "ζ = 1": [53, 56, 87, 116, 120, 135, 141, 164, 268, 283, 296, 303, 365, 428, 448, 452, 480, 549, 564, 676, 742]}, "(0, ζ, 0)": {"ζ = 0": [0, 0, 0, 84, 99, 143, 153, 206, 236, 255, 279, 371, 393, 430, 440, 448, 484, 590, 614, 616, 737], "ζ = 1/4*": [61, 67, 89, 124, 145, 166, 209, 217, 218, 255, 273, 352, 379, 411, 448, 472, 526, 598, 602, 620, 707], "ζ = 1/2": [78, 99, 104, 119, 165, 182, 221, 245, 257, 267, 274, 328, 362, 401, 463, 485, 563, 567, 612, 645, 656], "ζ = 3/4*": [73, 86, 114, 123, 143, 170, 176, 211, 261, 264, 279, 331, 365, 413, 466, 471, 514, 561, 599, 646, 710], "ζ = 1": [53, 56, 87, 116, 120, 135, 141, 164, 268, 283, 296, 303, 365, 428, 448, 452, 480, 549, 564, 676, 742]}, "(0, 0, ζ)": {"ζ = 0": [0, 0, 0, 84, 95, 143, 178, 206, 240, 279, 291, 297, 376, 393, 440, 440, 484, 564, 616, 678, 737], "ζ = 1/8*": [23, 24, 46, 91, 94, 141, 174, 208, 236, 273, 300, 300, 371, 396, 432, 448, 483, 561, 617, 677, 739], "ζ = 1/4*": [45, 50, 84, 92, 108, 140, 163, 211, 227, 265, 309, 314, 360, 404, 427, 452, 480, 557, 616, 675, 742], "ζ = 3/8*": [60, 73, 91, 101, 136, 140, 148, 203, 231, 257, 315, 319, 354, 410, 428, 454, 474, 559, 608, 675, 744], "ζ = 1/2": [66, 84, 90, 104, 139, 140, 154, 194, 240, 250, 318, 318, 354, 413, 430, 454, 471, 562, 602, 676, 744]}}, "density_of_states": {"bin_width_cm-1": 40, "percent_of_modes": [0, 6, 12, 8, 7, 7, 8, 5, 4, 4, 6, 8, 3, 4, 2, 6, 4, 2, 2]}, "mean_frequency_cm-1": 329, "mean_frequency_by_element_cm-1": {"Zn": 188, "Hf": 152, "O": 444}, "debye_temperature_of_the_mean_frequency_K": 631, "widest_gap_cm-1": 0, "zero_point_energy_meV_per_atom": 61.2, "vibrational_free_energy_meV_per_atom": {"50 K": 61, "100 K": 59, "200 K": 48, "298 K": 29, "600 K": -65, "1000 K": -247}, "vibrational_entropy_J_per_K_mol_atoms": {"50 K": 1.9, "100 K": 6.2, "200 K": 14.8, "298 K": 21.9, "600 K": 37.2, "1000 K": 49.4}, "isochoric_heat_capacity_J_per_K_mol_atoms": {"50 K": 3.8, "100 K": 9.0, "200 K": 16.0, "298 K": 19.7, "600 K": 23.3, "1000 K": 24.3}, "isochoric_specific_heat_at_298_K_J_per_g_K": 0.369, "mean_on_site_force_constant_N_per_m": {"Zn": 184, "Hf": 342, "O": 211}, "rms_displacement_along_one_axis_at_298_K_Å": {"Zn": 0.088, "Hf": 0.068, "O": 0.083}, "rms_displacement_along_one_axis_at_0_K_Å": {"Zn": 0.043, "Hf": 0.029, "O": 0.055}, "rms_displacement_by_axis_at_298_K_Å": {"Zn": {"a": 0.087, "b": 0.08, "c": 0.083}, "Hf": {"a": 0.075, "b": 0.059, "c": 0.07}, "O": {"a": 0.086, "b": 0.076, "c": 0.084}}}, "structure": {"cell": {"a": 11.036, "b": 3.248, "c": 5.208, "beta": 107.43}, "sites": [["Zn", "4i", 0.3345, 0, 0.4068], ["Hf", "2a", 0, 0, 0], ["O", "4i", 0.1448, 0, 0.3671], ["O", "4i", 0.4151, 0, 0.1344]], "relaxed_in": "r²SCAN", "starting_structure": "a calculated one from the Alexandria database"}, "ground_state": {"method": "r²SCAN", "program": "dft", "energy_above_hull_meV_per_atom": 68, "magnetic_order": "none"}, "notes_on_the_results": {"notes": ["The optical frequencies at Γ are without the shift of the longitudinal modes, which takes none above the highest.", "The zone's boundary is listed only where a wave doubles the cell. The softest mode there has 56% of its kinetic energy on Hf and 34% on Zn.", "The spectrum has no gap wider than 6 cm⁻¹."]}, "run_times": {"this_property": ["r²SCAN single point, 45 runs: from 10 s (7 atoms, 256 k-points) to 56 s (14 atoms, 128 k-points) on 4 vCPUs, summing to 18 min.", "r²SCAN single point, 90 runs: from 7 s (14 atoms, 128 k-points) to 41 s (28 atoms, 64 k-points) on 16 vCPUs, summing to 29 min.", "r²SCAN DFPT permittivity and Born charges with their ground state (7 atoms, 120 k-points, further k-points of its own for the field's response): 19 s on 4 vCPUs (Intel Xeon 6975P-C).", "phonopy, phonon spectrum and thermal properties from given force constants (7 atoms): 4 s on 4 vCPUs (AMD EPYC).", "phonopy, phonon density of states from given force constants (7 atoms): 2 s on 4 vCPUs (AMD EPYC).", "phonopy, phonon dispersion from given force constants (7 atoms): 1 s on 4 vCPUs (AMD EPYC).", "Together these used 9.0 vCPU-hours."]}}